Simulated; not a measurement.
{"formula": "Cs2Au2Tl", "space_group": "C2/c", "property": "plasma frequency and Fermi velocity", "method": {"name": "r²SCAN", "program": "The DFT code and BoltzTraP2 26.3.1", "known_error": "In our tests on 28 metals, its plasma frequencies missed the measured ones by 13% in the median and were mostly too high, most of all in the magnets Fe and FeSn, at 1.7 and 2.6 times the measured."}, "notes": ["BoltzTraP2 interpolated the bands from 413 irreducible k-points. The sums over the Fermi surface are at 300 K, without spin–orbit coupling. The plasma frequency is Drude's, unscreened. All electrons are taken to have one mean free path λ, which isn't calculated. Correlations that make electrons heavier are left out."], "values": {"plasma_frequency_eV": 1.59, "rms_fermi_velocity_1e5_m_per_s": 3.25, "resistivity_times_mean_free_path_1e-16_ohm_m2": 67.6, "lowest_plasma_frequency_eV": 1.39, "highest_plasma_frequency_eV": 1.77, "resistivity_times_mean_free_path_along_best_axis_1e-16_ohm_m2": 54.7, "resistivity_times_mean_free_path_along_worst_axis_1e-16_ohm_m2": 86.4}, "structure": {"cell": {"a": 11.969, "b": 7.114, "c": 8.835, "beta": 104.24}, "sites": [["Cs", "8f", 0.143, 0.1362, 0.1287], ["Au", "8f", 0.1456, 0.3564, 0.4933], ["Tl", "4e", 0, 0.5967, 0.25]], "relaxed_in": "r²SCAN", "starting_structure": "a calculated one from the Alexandria database"}, "ground_state": {"method": "r²SCAN", "program": "dft", "energy_above_hull_meV_per_atom": 46, "magnetic_order": "none"}, "notes_on_the_results": {"notes": ["The plasma frequency is 1.77 eV at 7° from the normal to the ab plane, 1.60 at 7° from a and 1.39 along b, with a root mean square of 1.59. On their own k-mesh, these sums have 0.34 states per eV and atom at the Fermi level.", "The resistivity times λ is 54.7 × 10⁻¹⁶ Ω m² at 20° from the normal to the ab plane, 69.0 at 11° from [10−1] and 86.4 along b, with a harmonic mean of 67.6."]}, "run_times": {"this_property": ["r²SCAN single point with band energies, 5 runs (10 atoms, 144 k-points): from 16 s (bands at 69 k-points) to 96 s (bands at 320 k-points) on 16 vCPUs (Intel Xeon), summing to 4.2 min.", "BoltzTraP2, band interpolation and Boltzmann transport, 3 runs (10 atoms, 4 bands): from 2 s (413 irreducible k-points) to 3 s (168 irreducible k-points) on 4 vCPUs (AMD EPYC), summing to 8 s.", "Together these used 67 vCPU-minutes."]}}